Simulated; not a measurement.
{"formula": "Pb0.233La0.767Te", "space_group": "Fm-3m", "property": "random alloy", "of": {"alloy": "Pb1-xLaxTe", "x": 0.767}, "method": {"name": "r²SCAN+rVV10 on a special quasirandom cell of 60 atoms, at 0 K and without the entropy of mixing", "program": "The DFT code, and icet 4.0 for the arrangement", "known_error": "We have no test on such alloys, and in our tests on eight alloys of two metals, the mixing energy missed the measured or fitted one by 17 meV per atom on average, and by 48 in Cu–Au."}, "notes": ["Pb and La differ by an odd number of valence electrons. The cell has no spin and no defect to compensate that, where a real alloy may trap or compensate its carriers.", "Neither end member was found to have moments, and the cell was calculated without spin.", "The distances are means over each shared site's 6 nearest atoms in the structure that is given, and leave out any bond that the cell has formed since.", "The formation energy is relative to double hcp La, fcc Pb and trigonal Te."], "caution": "Some of these results are doubtful; see the notes after them.", "values": {"mixing_energy_meV_per_atom": 2.4, "interaction_parameter_eV_per_shared_site": 0.027, "formation_energy_eV_per_atom": -1.524, "density_g_per_cm3": 6.72, "volume_Å3_per_atom": 34.87, "volume_above_vegards_law_percent": 3.1, "mean_lengths_of_the_given_structures_bonds_Å": {"Pb–Te": 3.59, "La–Te": 3.28}}, "structure": {"cell": {"a": 6.535}, "sites": [[{"Pb": 0.233, "La": 0.767}, "4a", 0, 0, 0], ["Te", "4b", 0.5, 0.5, 0.5]], "relaxed_in": "r²SCAN+rVV10", "starting_structure": "one between the relaxed PbTe and LaTe, both begun in the structure of PbTe, which is a measured one from the Crystallography Open Database"}, "ground_state": {"method": "r²SCAN+rVV10", "program": "dft", "energy_above_hull_meV_per_atom": 154}, "notes_on_the_results": {"notes": ["The cell didn't keep the structure that is given, since its atoms moved up to 1.5 Å from their sites, so its values are those of a distorted form.", "The cell has no gap in r²SCAN+rVV10, so HSE06 wasn't run.", "By a learned potential, LaTe would distort in this structure and gain 3 meV per atom. Its energy and volume leave that out, while the alloy's cell was free to distort, so the mixing energy may be too low, and the departure from Vegard's law may be the distortion's.", "Among measured and predicted phases the hull is of La2Te3 (Pnma), La2Pb5 (Cmmm) and PbLa3Te2 (Immm), and lies 152 meV per atom below the end members in this structure, from which the mixing energy is taken.", "The mixing energy takes the end members on the cell's own k-points, and would be 2.6 meV per atom with them on their usual meshes. In our tests on small cells of metals, the k-points left errors of up to 4 meV per atom in the mixing energy.", "The structure is the supercell's average, in PbTe's symmetry, and the atoms lie up to 1.48 Å from its sites. A learned potential took the relaxation's first steps, and DFT finished it."]}, "run_times": {"this_property": ["r²SCAN+rVV10 single point, 3 runs (2 atoms): from 5 s (5×5×5 k-mesh, spin-polarised) to 10 s (8×8×8 k-mesh) on 4 vCPUs (Intel Xeon), summing to 20 s.", "r²SCAN+rVV10 single point (2 atoms, 1,800 k-points): 16 s on 16 vCPUs (AMD EPYC).", "r²SCAN+rVV10 relaxation (2 atoms, 5×5×5 k-mesh, 5 steps): 11 s on 4 vCPUs (Intel Xeon).", "r²SCAN+rVV10 single point with band energies, 2 runs (2 atoms, 5×5×5 k-mesh): 6 s (bands at 13 k-points) and 7 s (bands at 47 k-points) on 4 vCPUs (Intel Xeon).", "r²SCAN+rVV10+SOC single point with band energies, 2 runs (2 atoms, 5×5×5 k-mesh): 5 s (with a search for the band edges over many further k-points) and 10 s (bands at 9 k-points) on 4 vCPUs (Intel Xeon).", "The learned potential PET-MAD, first guess at the structure, which DFT may not use (2 atoms): 10 s on 4 vCPUs (AMD EPYC).", "r²SCAN+rVV10 single point, 9 runs: from 5 s (2 atoms, 5×5×5 k-mesh, spin-polarised) to 15 s (4 atoms, 512 k-points, spin-polarised, light settings) on 4 vCPUs (Intel Xeon), summing to 74 s.", "r²SCAN+rVV10 single point, 2 runs: 16 s (2 atoms, 1,800 k-points) and 6.3 min (60 atoms, 60 k-points) on 16 vCPUs (Intel Xeon).", "r²SCAN+rVV10 relaxation, 6 runs (2 atoms): from 5 s (8×8×8 k-mesh, 2 steps) to 17 s (7×7×7 k-mesh, spin-polarised, 8 steps) on 4 vCPUs (Intel Xeon), summing to 81 s.", "r²SCAN+rVV10 relaxation (60 atoms, 3×3×3 k-mesh, 5 steps): 12 min on 16 vCPUs (Intel Xeon).", "r²SCAN+rVV10 single point with band energies (2 atoms, 9×9×9 k-mesh, bands at 132 k-points): 9 s on 4 vCPUs (Intel Xeon).", "The learned potential PET-MAD, relaxations of the shaken end members, with the choice of their supercell (60 atoms): 46 s on 4 vCPUs (Intel Xeon).", "icet and the learned potential PET-MAD, search for a special quasirandom structure, and its relaxation to start DFT from (60 atoms): 91 s on 4 vCPUs (AMD EPYC).", "r²SCAN+rVV10 relaxation, unconverged, 4 runs (60 atoms, 3×3×3 k-mesh, 6 steps): 11 to 36 min each on 16 vCPUs (Intel Xeon), summing to 71 min.", "Together these used 24 vCPU-hours.", "Of these, the runs added for a random alloy's supercell (methods run: r²SCAN+rVV10, a learned potential) used 24 vCPU-hours.", "A calculation may also rest on runs that weren't added for it.", "Its runs, timed or not, include those on its pure end members."]}}